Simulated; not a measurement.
{"formula": "Pd8InTe2", "space_group": "C2/m", "property": "plasma frequency and Fermi velocity", "method": {"name": "r²SCAN", "program": "The DFT code and BoltzTraP2 26.3.1", "known_error": "In our tests on 28 metals, its plasma frequencies missed the measured ones by 13% in the median and were mostly too high, most of all in the magnets Fe and FeSn, at 1.7 and 2.6 times the measured."}, "notes": ["BoltzTraP2 interpolated the bands from 914 irreducible k-points. The sums over the Fermi surface are at 300 K, without spin–orbit coupling. The plasma frequency is Drude's, unscreened. All electrons are taken to have one mean free path λ, which isn't calculated. Correlations that make electrons heavier are left out."], "structure": {"cell": {"a": 15.335, "b": 4.105, "c": 6.349, "beta": 109.24}, "sites": [["Pd", "4i", 0.0857, 0, 0.4564], ["Pd", "4i", 0.1776, 0, 0.9361], ["Pd", "4i", 0.3611, 0, 0.7973], ["Pd", "4i", 0.4634, 0, 0.2576], ["In", "2a", 0, 0, 0], ["Te", "4i", 0.3073, 0, 0.338]], "relaxed_in": "r²SCAN", "starting_structure": "a calculated one from the Alexandria database"}, "values": {"plasma_frequency_eV": 3.91, "rms_fermi_velocity_1e5_m_per_s": 5.19, "resistivity_times_mean_free_path_1e-16_ohm_m2": 18.3, "lowest_plasma_frequency_eV": 2.69, "highest_plasma_frequency_eV": 5.1, "resistivity_times_mean_free_path_along_best_axis_1e-16_ohm_m2": 11.4, "resistivity_times_mean_free_path_along_worst_axis_1e-16_ohm_m2": 33.3}, "ground_state": {"method": "r²SCAN", "program": "dft", "energy_above_hull_meV_per_atom": 10, "magnetic_order": "none"}, "notes_on_the_results": {"notes": ["The plasma frequency is 5.10 eV at 14° from the normal to the ab plane, 3.57 along b and 2.69 at 14° from a, with a root mean square of 3.91. On their own k-mesh, these sums have 0.37 states per eV and atom at the Fermi level.", "The resistivity times λ is 11.4 × 10⁻¹⁶ Ω m² at 15° from the normal to the ab plane, 21.8 along b and 33.3 at 15° from a, with a harmonic mean of 18.3."]}, "run_times": {"this_property": ["r²SCAN single point with band energies, 5 runs (11 atoms, 240 k-points): from 15 s (bands at 121 k-points) to 34 s (bands at 320 k-points) on 16 vCPUs (AMD EPYC), summing to 2.2 min.", "BoltzTraP2, band interpolation and Boltzmann transport, 3 runs (11 atoms, 5 bands): from 3 s (121 irreducible k-points) to 6 s (914 irreducible k-points) on 4 vCPUs (AMD EPYC), summing to 13 s.", "Together these used 36 vCPU-minutes."]}}